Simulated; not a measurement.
{"formula": "SrZnPBr", "space_group": "R-3m", "property": "orbital make-up of the electronic states", "method": {"name": "r²SCAN+rVV10, with Löwdin's projections of the states", "program": "our DFT code", "known_error": "In our tests on 61 crystals, our DFT code and VASP agreed within 0.05 eV on a centre and 1 point on a share nine times in ten, but another choice of orbitals often changes a share by 10 to 60% of itself, and typically moves a centre by 0.1 eV, or by 0.3 for an early metal's d and 0.7 for a metal's p."}, "notes": ["Our DFT code projects the states on free atoms' orbitals, made orthogonal by Löwdin's method, and our own script averages over energy, so counts and shares are approximate.", "A shell's centre is the mean energy of the middle 80% of its filled states, over all its element's atoms, and its marks are the means around their 10% and 90% points. Its count includes its share of the bonds, so a formally empty shell has one too.", "In our tests against measurement (in arXiv:1505.05245 and arXiv:2007.11150), r²SCAN put the d states of Zn and Cd 1.6 to 3.2 eV too high.", "Energies are from the valence-band top, and states are counted down to −17 eV. A shell may have gaps between its marks, so its centre is a mean and needn't be a level. Weight in a distant band can pull a mark far out, and the centre too.", "The shares of the highest filled and the lowest empty state are means over any states that are degenerate with them. Those within 0.3 eV can differ, since a flatter band nearby can outweigh that state.", "The empty d shell of Sr is projected on for the shares, and not for the counts.", "The d shell of Sr is wide enough to take in part of the neighbours' states, so its weight in the filled states can be too high.", "These states are calculated without spin–orbit coupling, which would split Br 4p.", "The remaining notes are on the crystal's structure and ground state.", "The gap in r²SCAN+rVV10 is typically 20 to 30% too narrow, by our tests."], "caution": "Some of these results are doubtful; see the notes after them.", "values": {"filled_shells": {"Zn 3d": {"electrons_per_atom": 10.0, "centre_eV": -6.84, "lower_mark_eV": -7.1, "upper_mark_eV": -6.5}, "P 3p": {"electrons_per_atom": 4.8, "centre_eV": -2.25, "lower_mark_eV": -5.1, "upper_mark_eV": -0.7}, "Br 4p": {"electrons_per_atom": 5.7, "centre_eV": -2.99, "lower_mark_eV": -3.7, "upper_mark_eV": -2.5}}, "shares_within_0.3_eV_of_the_valence_band_top_percent": {"P 3p": 81, "Sr 4d": 8, "Zn 3d": 5, "Br 4p": 3, "the rest": 3}, "shares_within_0.3_eV_of_the_conduction_band_bottom_percent": {"Sr 4d": 9, "P 3p": 6, "Br 4p": 1, "the rest": 84}, "shares_of_the_highest_filled_state_percent": {"P 3p": 83, "Sr 4d": 8, "Zn 3d": 5, "Br 4p": 3, "the rest": 2}, "shares_of_the_lowest_empty_state_percent": {"Sr 4d": 7, "Br 4p": 1, "the rest": 92}}, "structure": {"cell": {"a": 4.161, "c": 40.978}, "sites": [["Sr", "6c", 0, 0, 0.0855], ["Zn", "6c", 0, 0, 0.3112], ["P", "6c", 0, 0, 0.3718], ["Br", "6c", 0, 0, 0.2047]], "relaxed_in": "r²SCAN+rVV10", "starting_structure": "a calculated one from the Alexandria database"}, "ground_state": {"method": "r²SCAN+rVV10", "program": "our DFT code", "energy_above_hull_meV_per_atom": 59, "magnetic_order": "none"}, "notes_on_the_results": {"notes": ["The rest of the states lies in shells that aren't named, such as most elements' outer s, or in no orbital, as between the atoms. At the conduction-band bottom it is so large that the named shells are a poor description. Most metals' empty p shells aren't projected on, so their neighbours' counts and shares take in part of that weight."]}, "run_times": {"this_property": ["Our DFT code, r²SCAN+rVV10 single point with density of states, 2 runs (8 atoms, 7×7×7 k-mesh, 16×16×16 k-mesh for the density of states): 13 to 58 s each on 16 vCPUs.", "Of these, the runs added for the analysis of the shells (methods run: r²SCAN+rVV10) used 15 vCPU-minutes.", "Of these, the runs added for the analysis of the band edges (methods run: r²SCAN+rVV10) used 3.5 vCPU-minutes.", "A calculation may also rest on runs that weren't added for it."]}}